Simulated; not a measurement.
{"formula": "Ba3In2Sn7", "space_group": "R-3m", "property": "electric field gradients and quadrupole couplings", "method": {"name": "r²SCAN", "program": "dft", "known_error": "In our tests on 74 crystals, 83 quadrupole couplings of various elements lay typically 10% from the measured ones, and within 25% four times in five, though small ones can be far off."}, "notes": ["The gradients are for atoms at rest. Vzz is the tensor's principal value of largest size. A coupling is the size of eQVzz/h, for the isotope's tabulated quadrupole moment Q (Stone, IAEA, INDC(NDS)-0833, 2021). A site's number counts its element's sites in the structure's order.", "Spin–orbit coupling is left out, which can move the gradients at and beside In and Sn. In our tests it moved some heavy elements' by next to nothing, and Bi's in Bi₂Se₃ by over half.", "At Ba1, Ba2, Sn1 and Sn2, a coarser mesh of k-points may change the gradient by up to a quarter, or by 0.04 × 10²¹ V/m² where it is small.", "The remaining notes are on the crystal's structure and ground state.", "r²SCAN puts grey tin, the reference for Sn, about 0.1 eV per atom too far below white tin, the metal (against the real difference in Mehl et al., arXiv:2010.07168). So a metal's formation energy can be about 0.1 eV too high for each Sn atom, as our fit to measured intermetallics also finds, with a wide scatter. That changes its energy above the hull only where elemental Sn is a competing phase."], "values": {"sites": {"Ba1": {"Vzz_1e21_V_per_m2": 3.38, "asymmetry": 0.0, "isotope": "137Ba", "quadrupole_coupling_size_MHz": 19.3, "highest_NQR_line_MHz": 9.65}, "Ba2": {"Vzz_1e21_V_per_m2": 0.71, "asymmetry": 0.0, "isotope": "137Ba", "quadrupole_coupling_size_MHz": 4.02, "highest_NQR_line_MHz": 2.01}, "In": {"Vzz_1e21_V_per_m2": -3.85, "asymmetry": 0.0, "Vzz_axis": "along c", "isotope": "115In", "quadrupole_coupling_size_MHz": 71.9, "highest_NQR_line_MHz": 12.0}, "Sn1": {"Vzz_1e21_V_per_m2": 14.9, "asymmetry": 0.0}, "Sn2": {"Vzz_1e21_V_per_m2": 10.8, "asymmetry": 0.06}}}, "structure": {"cell": {"a": 6.609, "c": 30.481}, "sites": [["Ba", "3a", 0, 0, 0], ["Ba", "6c", 0, 0, 0.1407], ["In", "6c", 0, 0, 0.3409], ["Sn", "3b", 0, 0, 0.5], ["Sn", "18h", 0.156, 0.844, 0.251]], "relaxed_in": "r²SCAN", "starting_structure": "a calculated one from the Alexandria database"}, "ground_state": {"method": "r²SCAN", "program": "dft", "energy_above_hull_meV_per_atom": 132, "magnetic_order": "none"}, "notes_on_the_results": {"notes": ["By Löwdin's projections, In's p orbital along the axis of Vzz holds 0.62 electrons, and the two across it 0.59 each on average. These counts move charge from anions to cations, so they compare only between sites with like neighbours, and to about 0.03 electron. In our tests an imbalance of under 0.2 electron followed the gradient poorly."]}, "run_times": {"this_property": ["r²SCAN single point with electric field gradients (12 atoms, 500 k-points): 11 s on 16 vCPUs (AMD EPYC).", "r²SCAN single point with electric field gradients (12 atoms, 256 k-points): 26 s on 4 vCPUs (AMD EPYC).", "r²SCAN single point (12 atoms, 256 k-points): 43 s on 4 vCPUs (AMD EPYC).", "Together these used 7.5 vCPU-minutes."]}}